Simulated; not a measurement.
{"formula": "VPd6Sn", "space_group": "P4/mmm", "property": "altermagnetism and spin splitting", "method": {"name": "r²SCAN", "program": "dft", "known_error": "Its classing of a given order agreed with a second analysis for all 137 antiferromagnets in our tests, so it is as sure as the calculated order and structure."}, "notes": ["In the calculated order, spins are opposed in all of the V–V pairs at 3.94 Å and in none at 5.58 Å. The real crystal's pattern can be another.", "The values leave out spin–orbit coupling.", "The remaining notes are on the crystal's structure and ground state.", "r²SCAN can give a metal moments that are too large, or that the real one lacks, and can choose the wrong order."], "structure": {"cell": {"a": 3.943, "c": 7.871}, "sites": [["V", "1a", 0, 0, 0], ["Pd", "1c", 0.5, 0.5, 0], ["Pd", "1d", 0.5, 0.5, 0.5], ["Pd", "4i", 0, 0.5, 0.2408], ["Sn", "1b", 0, 0, 0.5]], "relaxed_in": "r²SCAN", "starting_structure": "a calculated one from the Alexandria database"}, "values": {"is_altermagnet": false, "largest_spin_moment_within_a_sphere_μB": 1.7}, "ground_state": {"method": "r²SCAN", "program": "dft", "energy_above_hull_meV_per_atom": 3, "magnetic_order": "antiferromagnetic"}, "notes_on_the_results": {"notes": ["It isn't an altermagnet, since a translation takes one spin's atoms to the other's, which makes the two spins' bands the same at every k-point. None of the orders that were searched is one."]}}